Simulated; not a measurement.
{"fragment": "AlCl3", "formula": "AlCl3", "covered_by": "Al*, 12 in the cell, or 12.8 a nm²", "face": "NiAl(110)", "about": "Part of a network of reactions for the thermal atomic layer deposition of NiAl on itself. The slab was cut from the crystal at rev-vdW-DF2's lattice (a = 2.881 Å), and is 6.2 Å thick, with its lowest 50% of atoms held and Al and Ni outermost. In rev-vdW-DF2 it had the lowest surface energy of 8 endings of 5 low-index faces that aren't polar, each in its smallest cell, at chemical potentials midway between those of the film's equilibria with its two neighbouring solids. In rev-vdW-DF2's tests of this slab with Cl, CO and an adatom, a finer k-mesh than the energies' moved an energy of adsorption by up to 0.02 eV (1.2%), a wider cell (where the site was the same) by 0.01 eV (1.1%), and more held layers by 0.04 eV (2.9%), where the percentages are of those energies' mean size.", "method": "Plane-wave PAW DFT in our DFT code. rev-vdW-DF2 made the structures and vibrations, from starts that learned potentials proposed, and r²SCAN+rVV10, optB88-vdW and RPBE are single points on those structures. optB88-vdW is close kin to rev-vdW-DF2, so their agreement shows little. RPBE has no dispersion, so it binds large fragments too weakly, to the slab and to each other. A star marks what is adsorbed. Energies are electronic, with no zero-point energy unless they say so. PET-MAD ran with D3 dispersion. The slab is Al32Ni32, with its lowest 32 atoms held, in a cell of 0.94 nm² by 25 Å, with a dipole correction. Its k-mesh is 2×2 shifted for structures and 3×3 for energies, which are extrapolated from a Gaussian smearing of 0.2 eV. Each energy had a search for lower electronic states. rev-vdW-DF2's also tested for a magnet, and the other methods have spin only where it found one. In a bond or a structure the slab's atoms are marked (s) and the layer's (l), and z is from the slab's highest atom under the layer alone. Atoms count as bonded within 1.22 times the sum of their covalent radii plus 0.1 Å, and hollows of different stacking aren't told apart. Wavenumbers are with the slab held still, so by the reduced mass the stretch of a bond to one of its atoms is too low, by up to about half where that atom is much the lighter. The layer is held still too, so the stretch of a heavy atom's bond to one of its light atoms can be several times too low. The layer serves as the surface. Its atoms stay near their places in the lowest arrangement found in which all touch the slab, and none of the slab's moves by over about 1.8 Å. Each energy is taken against that layer alone. Whatever the equation names is added to the whole layer. Whether such a layer would form, or last at a process's temperature, isn't tested here.", "the_layer_alone_in_rev-vdW-DF2": {"copies_by_their_bonds": {"Al to 2 Al and 2 Ni": 8, "Al to 2 Al": 4}, "contacts_of_bonding_length_between_copies": {"Al–Al": 24}}, "known_errors": ["Against 9 binding energies of H, O and small molecules on Ru, Rh and Ir, derived from measurements, the mean absolute error was 0.33 eV (29% of the mean size) in rev-vdW-DF2, 0.49 (43%) in r²SCAN+rVV10, 0.33 (29%) in optB88-vdW and 0.29 (25%) in RPBE. In rev-vdW-DF2, all of them were too strong. RPBE's error is mostly that of NH₃ and two alkanes, which it binds too weakly or not at all. In rev-vdW-DF2, 7 differences between them of over 0.2 eV (0.61 on average) were 25% off, and 100% had the right sign. So rev-vdW-DF2 missed our pass mark (0.2 eV and 25%, with differences under 50% off and 85% right in sign). Trends between faces are barely tested. No measured case had a halogen, a precursor or a large ligand, or was on Mo or a compound.", "In all 26 whole reactions that were checked against tabulated enthalpies (of metal halides, carbonyls and RuO₄), all four methods put the way from the gaseous precursor to the film too far uphill, by a mean 1.6 to 1.9 eV a molecule (47% to 57% of the mean size). Their spread doesn't show this error, and how it's shared among the steps is unknown.", "That check is of clean faces. Among spectators only two values were checked, water's binding among O on Ru and CO's barrier to burning among O on Rh (with 0.44 of a layer, against the measured 0.5), and the mean absolute error was 0.18 eV (20% of the mean size) in rev-vdW-DF2, 0.33 (37%) in r²SCAN+rVV10, 0.18 (21%) in optB88-vdW and 0.27 (30%) in RPBE. These are too few for a pass.", "A lower arrangement may exist. A fragment that is no step's reactant has seldom had such a start.", "Of 161 random states and tops on covered faces, a search twice as long from another seed found one lower by over 0.1 eV for 29 (18%), by 1.12 eV at most, and only a higher one for 25. It found one for 1 of the 2 that had none.", "In 14 random cases with no spin in the narrower cells, VASP's r²SCAN+rVV10 gave the saddles' heights over their two ends within 0.008 eV of this program's on average (1.0% of their mean size), and 0.04 eV at worst."], "search": "The learned potential PET-MAD relaxed 112 starts, and then 64 changes to the lowest. The starts brought the free molecule down onto the layer, and as that could bond its centre to the surface, 48 more were docked. Another learned potential relaxed the lowest again, with more starts. DFT relaxed 3 of the proposed structures.", "reaction": "AlCl3(g) → AlCl3*", "its_energy_eV": {"covered": {"rev-vdW-DF2": -1.65, "r²SCAN+rVV10": -1.65, "optB88-vdW": -1.72, "RPBE": -0.95, "range": "0.77 eV, 52% of their mean size (0.07 eV without RPBE)", "signs": "agree"}, "clean": {"rev-vdW-DF2": -1.69, "r²SCAN+rVV10": -1.83, "optB88-vdW": -1.73, "RPBE": -0.78}}, "rise_from_the_clean_face_eV": {"rev-vdW-DF2": 0.04, "r²SCAN+rVV10": 0.18, "optB88-vdW": 0.01, "RPBE": -0.17, "range": "0.35 eV, of values near zero (0.17 eV without RPBE)", "signs": "differ, but only by RPBE's"}, "in_rev-vdW-DF2": {"bonded": "Al to 3 Al; Cl to 1 Al (×2)", "bonded_on_the_clean_face": "Al to 2 Al and 1 Ni; Cl to 1 Al (×2)", "bonds_to_the_slab_Å": {"Al1–Al(l)": [2.59, 3.11, 3.11], "Cl3–Al(l)": [2.39], "Cl4–Al(l)": [2.39]}, "own_bonds_Å": {"Al1–Cl2": 2.13, "Al1–Cl3": 2.29, "Al1–Cl4": 2.29}, "bader_charge_e": -1.1, "bader_charges_e": {"Al1": 1.43, "Cl2": -0.81, "Cl3": -0.86, "Cl4": -0.86}, "work_function_eV": {"the_layer_alone": 4.4, "with_it": 4.91}, "structure_Å": "Al1 0.00 0.00 4.52; Cl2 1.04 1.48 5.64; Cl3 0.69 -2.04 5.30; Cl4 -2.16 -0.03 5.30; Al(l) 0.70 -2.60 2.98; Al(l) -2.69 -0.21 2.97; Al(l) -0.15 -0.21 1.94"}, "run_times": ["a search for a fragment's layers with the learned potential PET-MAD (84 atoms): 852 s on 16 vCPUs (AMD EPYC).", "anneals by molecular dynamics, and relaxations with a learned potential, and not DFT (76 atoms): 113 s on one shared H100.", "relaxations with a learned potential, and not DFT, 2 runs (76 to 80 atoms): 1 to 29 s each on one shared H100.", "rev-vdW-DF2 relaxation of a slab in our DFT code, 8 runs (76 to 80 atoms): 21 to 172 s each on 16 vCPUs (AMD EPYC, Intel Xeon).", "rev-vdW-DF2 single point on a slab in our DFT code, with a search for lower electronic states, 4 runs (76 to 80 atoms): 26 to 378 s each on 16 vCPUs (AMD EPYC, Intel Xeon).", "a search for a fragment's poses with the learned potential PET-MAD (80 atoms): 755 s on 16 vCPUs (AMD EPYC).", "r²SCAN+rVV10 single point on a slab in our DFT code, with a search for lower electronic states, 2 runs (76 to 80 atoms): 98 to 186 s each on 16 vCPUs (AMD EPYC).", "optB88-vdW single point on a slab in our DFT code, with a search for lower electronic states, 2 runs (76 to 80 atoms): 43 to 46 s each on 16 vCPUs (Intel Xeon).", "RPBE single point on a slab in our DFT code, with a search for lower electronic states, 2 runs (76 to 80 atoms): 23 to 51 s each on 16 vCPUs (AMD EPYC).", "rev-vdW-DF2 force constants of an adsorbate by finite differences in our DFT code (80 atoms): 544 s on 16 vCPUs (Intel Xeon)."]}